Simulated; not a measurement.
{"formula": "Sc2BrCl3", "space_group": "C2/m", "property": "electric field gradients and quadrupole couplings", "method": {"name": "r²SCAN+rVV10", "program": "dft", "known_error": "In our tests on 74 crystals, none a known magnet or with a U, 83 quadrupole couplings lay typically 10% from the measured ones, but small ones can be far off, and in four salts with nearly degenerate d orbitals Fe's Mössbauer splittings were mostly 1.6 to 3 times too large."}, "notes": ["The gradients are for atoms at rest. Vzz is the tensor's principal value of largest size. A coupling is the size of eQVzz/h, for the isotope's tabulated quadrupole moment Q (Stone, IAEA, INDC(NDS)-0833, 2021). A site's number counts its element's sites in the structure's order.", "The gradients are those of the magnetic state, whose order, uneven filling of the orbitals or slight distortion can give a site a gradient or an asymmetry that the structure's symmetry forbids. Where it makes a site's atoms differ, the largest is given. An NQR line leaves out the hyperfine field of that order, which would split it.", "The remaining notes are on the crystal's structure and ground state.", "Without a U, the gap in r²SCAN+rVV10 of a compound with moments on an open d shell can be several times too narrow.", "r²SCAN+rVV10 can choose the wrong magnetic order, or give one to a crystal that really has none."], "caution": "Some of these results are doubtful; see the notes after them.", "values": {"sites": {"Sc1": {"Vzz_1e21_V_per_m2": 0.86, "asymmetry": 0.79, "isotope": "45Sc", "quadrupole_coupling_size_MHz": 4.6, "highest_NQR_line_MHz": 0.919}, "Sc2": {"Vzz_1e21_V_per_m2": 0.93, "asymmetry": 0.36, "isotope": "45Sc", "quadrupole_coupling_size_MHz": 4.96, "highest_NQR_line_MHz": 1.05}, "Br": {"Vzz_1e21_V_per_m2": 4.41, "asymmetry": 0.34, "isotope": "79Br", "quadrupole_coupling_size_MHz": 32.9, "highest_NQR_line_MHz": 16.8}, "Cl1": {"Vzz_1e21_V_per_m2": -1.43, "asymmetry": 0.69, "Vzz_axis": "at 50° to its shortest bond (to Sc)", "isotope": "35Cl", "quadrupole_coupling_size_MHz": 2.83, "highest_NQR_line_MHz": 1.52}, "Cl2": {"Vzz_1e21_V_per_m2": -1.54, "asymmetry": 0.92, "Vzz_axis": "at 51° to its shortest bond (to Sc)", "isotope": "35Cl", "quadrupole_coupling_size_MHz": 3.04, "highest_NQR_line_MHz": 1.72}, "Cl3": {"Vzz_1e21_V_per_m2": 2.1, "asymmetry": 0.98, "isotope": "35Cl", "quadrupole_coupling_size_MHz": 4.15, "highest_NQR_line_MHz": 2.39}}}, "structure": {"cell": {"a": 14.192, "b": 3.593, "c": 12.468, "beta": 116.68}, "sites": [["Sc", "4i", 0.2504, 0, 0.3949], ["Sc", "4i", 0.2534, 0, 0.8953], ["Br", "4i", 0.3762, 0, 0.7712], ["Cl", "4i", 0.114, 0, 0.9725], ["Cl", "4i", 0.1141, 0, 0.4789], ["Cl", "4i", 0.3554, 0, 0.2621]], "relaxed_in": "r²SCAN+rVV10", "starting_structure": "a calculated one from the Alexandria database"}, "ground_state": {"method": "r²SCAN+rVV10", "program": "dft", "energy_above_hull_meV_per_atom": 31, "magnetic_order": "antiferromagnetic"}, "notes_on_the_results": {"notes": ["By Löwdin's projections, Cl1's p orbital along the axis of Vzz holds 1.82 electrons, and the two across it 1.80 each on average; Cl2's p orbital along the axis of Vzz holds 1.82 electrons, and the two across it 1.80 each on average; Cl3's p orbital along the axis of Vzz holds 1.80 electrons, and the two across it 1.84 each on average. These counts move charge from anions to cations, so they compare only between sites with like neighbours, and to about 0.03 electron. In our tests an imbalance of under 0.2 electron followed the gradient poorly.", "Where the asymmetry is near 1, Vzz's sign and axis say little.", "The remaining notes are on the crystal's structure and ground state.", "Started from a learned potential's guess instead, DFT relaxes the crystal into another form, with space group C2/m and 23.82 Å³ per atom, which is 9 meV per atom lower, and which the energy above the hull doesn't count."]}, "run_times": {"this_property": ["r²SCAN+rVV10 single point with electric field gradients (24 atoms, 80 k-points, spin-polarised): 40 s on 16 vCPUs (Intel Xeon).", "r²SCAN+rVV10 single point (24 atoms, 80 k-points, spin-polarised): 77 s on 16 vCPUs (Intel Xeon).", "Together these used 31 vCPU-minutes."]}}